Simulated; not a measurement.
{"formula": "AlPO4", "space_group": "P2_1", "property": "Seebeck coefficient against doping and temperature", "of": {"carriers": "electrons"}, "method": {"name": "Boltzmann equation at a constant relaxation time, on HSE06's bands with spin–orbit coupling, as our own script fitted them to its levels and r²SCAN's", "program": "The DFT code and BoltzTraP2 26.3.1", "known_error": "In our only tests with gaps over 1 eV in r²SCAN, on three oxides and TiCoSb, whose gaps reach 2.2 eV, it fell short of all 14 measured coefficients, typically by a third. Our checks add no k-points between the lines that a note describes, so a value can occasionally be off by several times what they show, above all where many bands cross near an edge, as in a supercell."}, "notes": ["Each mass is that of one parabolic band with as many electrons and the same conductivity or Seebeck coefficient.", "The values without an axis are for grains of all orientations side by side. In so low a symmetry the axes are the conductivity's principal ones, which are found anew at each doping and temperature.", "While one sign of carrier conducts, the coefficient depends on how the relaxation time changes with energy, and not on its length. The second set of values has scattering in proportion to the density of states, which in doped crystals missed measurements by more, nearly always falling short, and sometimes had the wrong sign.", "The highest power factor is sought among the dopings of 10¹⁷ to 10²¹ per cm³ that give the coefficient the carriers' own sign, and leave the Fermi level within 0.5 eV of the gap.", "Doping only moves the Fermi level in the static crystal's bands, which is crude at 10²¹ per cm³. Phonon drag and polarons are left out, and whether the crystal can be so doped or so heated isn't calculated.", "The remaining notes are on the crystal's structure and ground state.", "A real form can lie above another if it is made at high pressure or temperature. DFT can also misrank two forms, as r²SCAN puts rutile above anatase, and hcp Co above bcc.", "The gap in r²SCAN is typically 20 to 30% too narrow, by our tests."], "caution": "The crystal's structure or ground state is in some doubt; see the notes after the results.", "structure": {"cell": {"a": 5.091, "b": 8.316, "c": 4.984, "beta": 119.2}, "sites": [["Al", "2a", 0.1709, 0, 0.4251], ["P", "2a", 0.1738, 0.3741, 0.247], ["O", "2a", -0.0557, 0.3855, 0.9057], ["O", "2a", 0.0805, 0.482, 0.4346], ["O", "2a", 0.1923, 0.2005, 0.3494], ["O", "2a", 0.52, 0.9296, 0.7043]], "relaxed_in": "r²SCAN", "starting_structure": "a measured one from the Crystallography Open Database"}, "values": {"net_doping_per_cm3": [1e+18, 1e+19, 1e+20, 1e+21], "seebeck_coefficient_microvolt_per_K": {"300 K": [-419, -227, -76, null], "600 K": [-509, -313, -135, null], "900 K": [-562, -365, -179, null]}, "seebeck_coefficient_with_scattering_by_density_of_states_microvolt_per_K": {"300 K": [-375, -186, -51, null], "600 K": [-463, -268, -99, null], "900 K": [-515, -318, -137, null]}, "seebeck_coefficient_by_axis_microvolt_per_K": {"best conducting": {"300 K": [null, null, null, null], "600 K": [null, null, -135, null], "900 K": [null, null, -178, null]}, "second": {"300 K": [null, null, null, null], "600 K": [null, null, -135, null], "900 K": [-562, -365, -178, null]}, "third": {"300 K": [-419, -227, -76, null], "600 K": [-509, -313, -135, null], "900 K": [-562, -365, -179, null]}}, "conductivity_over_relaxation_time_1e18_per_ohm_m_s": {"300 K": [null, null, 4.9, null], "600 K": [0.049, 0.49, 4.8, null], "900 K": [0.048, 0.48, 4.7, null]}, "conductivity_over_relaxation_time_by_axis_1e18_per_ohm_m_s": {"best conducting": {"300 K": [null, null, null, null], "600 K": [null, null, 4.8, null], "900 K": [null, null, 4.8, null]}, "second": {"300 K": [null, null, 4.8, null], "600 K": [null, null, 4.8, null], "900 K": [0.048, 0.48, 4.7, null]}, "third": {"300 K": [0.05, 0.49, 4.8, null], "600 K": [0.049, 0.48, 4.8, null], "900 K": [0.048, 0.48, 4.7, null]}}, "fermi_level_above_the_conduction_band_bottom_eV": {"300 K": [-0.06, 0.01, 0.13, null], "600 K": [-0.17, -0.05, 0.12, null], "900 K": [-0.31, -0.13, 0.09, null]}, "conductivity_mass_in_electron_masses": {"300 K": [null, null, 0.58, null], "600 K": [0.58, 0.58, 0.59, null], "900 K": [0.59, 0.59, 0.6, null]}, "seebeck_mass_in_electron_masses": {"300 K": [0.56, 0.56, 0.56, null], "600 K": [0.56, 0.56, 0.57, null], "900 K": [0.57, 0.57, 0.57, null]}, "highest_power_factor_over_relaxation_time_1e10_W_per_m_K2_s": {"300 K": null, "600 K": 8.7, "900 K": 16}, "doping_at_that_power_factor_per_cm3": {"300 K": null, "600 K": 1e+20, "900 K": 2e+20}, "seebeck_coefficient_at_that_power_factor_microvolt_per_K": {"300 K": null, "600 K": -132, "900 K": -131}, "gap_of_these_bands_eV": 7.43}, "ground_state": {"method": "r²SCAN", "program": "dft", "energy_above_hull_meV_per_atom": 10, "magnetic_order": "none"}, "notes_on_the_results": {"notes": ["The bands are r²SCAN's, corrected by a fit to HSE06's own levels at 62 k-points. Near the edges the fit misses a point that is left out of it by about 1 meV, on average.", "The bands have a gap of 7.43 eV, against a gap of 6.28 eV in r²SCAN with spin–orbit coupling.", "Within 0.3 eV of their bottom, the conduction bands have minima at Γ (one valley).", "The sums count the calculated bands' states within 1.2 eV of the band edges, with BoltzTraP2's limit on the Fermi function's argument (fd._FD_XMAX) set to 60. For the second set, our script finds the mean squared velocity at each energy in bins of 0.005 meV, on up to eight randomly shifted k-meshes.", "BoltzTraP2 interpolated the bands from 949 k-points that symmetry leaves distinct, and misses further points near the edges by about 1 meV. The crystal's lattice planes lie up to 8.3 Å apart, so each k-point near a band edge was put on a line of 12 across the zone, at right angles to those planes. As a check, the sums were repeated with lines of half as many, and with a Fourier series that is smoother from one line to the next, each time with other random shifts. That changes the given tables of Seebeck coefficients and conductivities by 5% or less, with a coefficient's size taken as at least 86 μV/K and at most 500. Any that it changes by over 5%, or doesn't give, is null, as is an axis's coefficient wherever its conductivity is. So is any mass or power factor that rests on one, or itself changes by over 10%, or whose best doping isn't settled.", "A Seebeck coefficient is also null where the Fermi level would lie over 0.5 eV beyond the gap, which wasn't calculated.", "The remaining notes are on the crystal's structure and ground state.", "The crystal's relaxation moved far from the starting structure.", "The crystal lies 10 meV per atom above another structure of this formula, a measured one (COD 9010367) in space group P3_121."]}, "run_times": {"this_property": ["r²SCAN+SOC single point with band energies, 5 runs (12 atoms, 48 k-points): from 10 s (bands at 16 k-points) to 34 s (bands at 109 k-points) on 16 vCPUs (Intel Xeon), summing to 1.9 min.", "Gaussian-process model of a hybrid's correction to the bands, 3 runs: 2 to 4 s each on 4 vCPUs (Intel Xeon), summing to 9 s.", "HSE06+SOC single point with band energies, 2 runs (12 atoms, 32 k-points, light settings): 84 s (bands at 20 k-points) and 3.3 min (bands at 26 k-points) on 16 vCPUs (Intel Xeon).", "r²SCAN+SOC single point with band energies, 4 runs (12 atoms, 48 k-points): from 51 s (bands at 165 k-points) to 79 s (bands at 166 k-points) on 16 vCPUs (Intel Xeon), summing to 4.4 min.", "BoltzTraP2, band interpolation and Boltzmann transport, 3 runs (12 atoms, 16 bands): from 38 s (949 irreducible k-points) to 46 s (540 irreducible k-points) on 4 vCPUs (AMD EPYC), summing to 2.2 min.", "BoltzTraP2, band interpolation and search for valleys (12 atoms, 16 bands, 294 irreducible k-points): 7 s on 4 vCPUs (AMD EPYC).", "Together these used 3.1 vCPU-hours."]}}